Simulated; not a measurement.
{"formula": "Mn3Ni", "space_group": "P6_3/mmc", "property": "phonon spectrum", "method": {"name": "harmonic phonons by finite displacements in r²SCAN", "program": "The DFT code for the forces and phonopy 4.13 for the interpolation, with our own scripts for the force constants and sums", "known_error": "In our tests on crystals that r²SCAN makes magnetic metals, the highest optical frequency at Γ, without any longitudinal shift, was typically 4% from the measured one and at worst 19% (12 crystals), but it gave a stable ferromagnet (hcp Co) a large imaginary mode in two programs."}, "notes": ["The force constants are from frozen waves at 9 distinct wavevectors, on a superlattice that is at least 10 Å across.", "Its magnetic state has less symmetry than its space group, as has any distortion that comes with it, which can split modes, and where it makes two kinds of one named point, the softer is listed.", "The electrons are smeared by 0.15 eV, which weakens any anomaly that comes from the Fermi surface.", "The sums over the modes are given whether or not the crystal survives to each temperature, and leave out anharmonicity, thermal expansion, the electrons' part and the spins' part.", "The forces are those of its calculated ferrimagnetic order at 0 K.", "The k-points can move a metal's low modes far: in our tests a denser mesh raised one by half in one metal, and made a large imaginary one real in another.", "An instability that the Fermi surface causes between the calculated wavevectors could be missed, as could a weak one to a uniform strain.", "The Debye temperature is that of a Debye spectrum with the same mean frequency, and can lie far from the usual one, which rests on the sound waves.", "The dispersion's lines are in the reciprocal axes of the conventional cell, and run from Γ up to the wave that doubles the primitive cell. A point with * is interpolated, which is least sure for the lowest branches, and can make a real mode imaginary. The moments make some equivalent directions unlike. Each line is only one of those, and its indices don't say which.", "The remaining notes are on the crystal's structure and ground state.", "r²SCAN can give a metal moments that are too large, or that the real one lacks, and can choose the wrong order.", "r²SCAN's large moments on Mn made several metals' volumes over 5% too large in our tests."], "caution": "The crystal's structure or ground state is in some doubt; see the notes after the results.", "structure": {"cell": {"a": 5.273, "c": 4.309}, "sites": [["Mn", "6h", 0.8291, 0.6582, 0.25], ["Ni", "2c", "1/3", "2/3", 0.25]], "relaxed_in": "r²SCAN", "starting_structure": "a calculated one from the Open Quantum Materials Database"}, "values": {"has_imaginary_modes": false, "highest_frequency_cm-1": 302, "optical_frequencies_at_gamma_cm-1": [78, 134, 138, 140, 141, 154, 164, 168, 188, 188, 206, 214, 218, 222, 224, 229, 240, 244, 265, 290, 301], "frequencies_at_zone_boundary_cm-1": {"M": [66, 89, 103, 115, 147, 157, 162, 164, 166, 168, 179, 181, 182, 204, 206, 210, 220, 220, 223, 236, 238, 250, 279, 290], "A": [95, 95, 101, 101, 137, 137, 152, 152, 158, 158, 167, 167, 182, 182, 188, 188, 195, 195, 253, 253, 256, 256, 301, 301], "L": [113, 113, 137, 137, 139, 139, 154, 154, 157, 157, 174, 174, 198, 198, 212, 212, 215, 215, 225, 225, 240, 240, 295, 295]}, "dispersion_cm-1": {"(ζ, 0, 0)": {"ζ = 0": [0, 0, 0, 78, 134, 138, 140, 141, 154, 164, 169, 188, 188, 206, 214, 218, 222, 224, 229, 240, 244, 265, 290, 301], "ζ = 1/8*": [23, 26, 50, 85, 136, 137, 142, 144, 155, 163, 168, 188, 191, 206, 212, 220, 222, 222, 227, 240, 242, 264, 289, 300], "ζ = 1/4*": [44, 51, 96, 101, 128, 142, 144, 159, 159, 163, 168, 187, 197, 206, 207, 217, 221, 224, 224, 237, 240, 260, 285, 296], "ζ = 3/8*": [60, 74, 112, 115, 135, 146, 150, 164, 168, 169, 172, 183, 196, 201, 206, 211, 220, 223, 228, 232, 238, 254, 281, 292], "ζ = 1/2": [66, 89, 103, 115, 147, 157, 162, 164, 166, 168, 179, 181, 182, 204, 206, 210, 220, 220, 223, 236, 238, 250, 279, 290]}, "(ζ, ζ, 0)": {"ζ = 0": [0, 0, 0, 78, 134, 138, 140, 141, 154, 164, 169, 188, 188, 206, 214, 218, 222, 224, 229, 240, 244, 265, 290, 301], "ζ = 1/6*": [59, 68, 97, 112, 133, 137, 146, 158, 164, 170, 171, 188, 199, 205, 206, 218, 221, 221, 226, 235, 238, 258, 278, 289], "ζ = 1/4*": [87, 98, 120, 124, 126, 136, 149, 169, 171, 177, 184, 189, 198, 200, 203, 215, 216, 226, 227, 231, 237, 250, 268, 276], "ζ = 1/3*": [107, 114, 115, 119, 125, 140, 162, 163, 176, 182, 187, 188, 204, 204, 208, 211, 215, 218, 230, 235, 239, 245, 260, 262], "ζ = 1/2": [93, 95, 101, 105, 151, 156, 159, 163, 182, 187, 189, 192, 193, 206, 207, 214, 215, 220, 230, 240, 240, 247, 251, 254]}, "(0, 0, ζ)": {"ζ = 0": [0, 0, 0, 78, 134, 138, 140, 141, 154, 164, 169, 188, 188, 206, 214, 218, 222, 224, 229, 240, 244, 265, 290, 301], "ζ = 1/8*": [26, 26, 55, 86, 136, 136, 139, 139, 153, 163, 165, 186, 191, 204, 209, 211, 211, 226, 233, 248, 248, 260, 292, 301], "ζ = 1/4": [51, 52, 104, 105, 129, 133, 135, 138, 156, 161, 161, 179, 189, 193, 194, 201, 205, 228, 241, 249, 254, 256, 295, 302], "ζ = 3/8*": [74, 78, 113, 119, 126, 134, 142, 150, 161, 162, 163, 168, 172, 179, 193, 194, 196, 217, 248, 250, 256, 258, 299, 302], "ζ = 1/2": [95, 95, 101, 101, 137, 137, 152, 152, 158, 158, 167, 167, 182, 182, 188, 188, 195, 195, 253, 253, 256, 256, 301, 301]}}, "density_of_states": {"bin_width_cm-1": 20, "percent_of_modes": [0, 0, 1, 1, 3, 8, 8, 10, 14, 14, 12, 10, 11, 3, 4, 0]}, "mean_frequency_cm-1": 186, "mean_frequency_by_element_cm-1": {"Mn": 189, "Ni": 176}, "debye_temperature_of_the_mean_frequency_K": 356, "widest_gap_cm-1": 0, "zero_point_energy_meV_per_atom": 34.5, "vibrational_free_energy_meV_per_atom": {"50 K": 34, "100 K": 32, "200 K": 16, "298 K": -10, "600 K": -132, "1000 K": -353}, "vibrational_entropy_J_per_K_mol_atoms": {"50 K": 1.7, "100 K": 8.2, "200 K": 20.9, "298 K": 29.8, "600 K": 46.6, "1000 K": 59.2}, "isochoric_heat_capacity_J_per_K_mol_atoms": {"50 K": 4.8, "100 K": 14.3, "200 K": 21.4, "298 K": 23.2, "600 K": 24.5, "1000 K": 24.8}, "isochoric_specific_heat_at_298_K_J_per_g_K": 0.416, "mean_on_site_force_constant_N_per_m": {"Mn": 126, "Ni": 113}, "rms_displacement_along_one_axis_at_298_K_Å": {"Mn": 0.077, "Ni": 0.075}, "rms_displacement_along_one_axis_at_0_K_Å": {"Mn": 0.043, "Ni": 0.042}, "rms_displacement_by_axis_at_298_K_Å": {"Mn": {"c": 0.078, "perpendicular to c": 0.077}, "Ni": {"c": 0.074, "perpendicular to c": 0.075}}}, "ground_state": {"method": "r²SCAN", "program": "dft", "energy_above_hull_meV_per_atom": 22, "magnetic_order": "ferrimagnetic"}, "notes_on_the_results": {"notes": ["The zone's boundary is listed only where a wave doubles the cell. The softest mode there has 81% of its kinetic energy on Mn and 19% on Ni, and moves the atoms mostly perpendicular to c. Mn moves furthest.", "The spectrum has no gap wider than 6 cm⁻¹.", "The remaining notes are on the crystal's structure and ground state.", "Another structure of this formula, one built by analogy with a form of Mn₃Fe, in space group P4/mmm, lies 15 meV per atom below the crystal.", "A non-collinear magnetic order, of which none was calculated, is likely to be lower.", "In its magnetic order, a distortion strains the crystal by up to 0.7% and shifts atoms by up to 0.07 Å, which is averaged out in the structure that is given."]}, "run_times": {"this_property": ["r²SCAN single point, 49 runs (spin-polarised): from 21 s (8 atoms, 960 k-points) to 20 min (32 atoms, 240 k-points) on 16 vCPUs, summing to 4.3 h.", "phonopy, phonon spectrum and thermal properties from given force constants (8 atoms): 2 s on 4 vCPUs (Intel Xeon).", "phonopy, phonon density of states from given force constants (8 atoms): 2 s on 4 vCPUs (Intel Xeon).", "phonopy, phonon dispersion from given force constants (8 atoms): 2 s on 4 vCPUs (Intel Xeon).", "Together these used 70 vCPU-hours."]}}